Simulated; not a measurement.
{"formula": "La2Ni4GeAs3", "space_group": "P-4m2", "property": "relaxed structure and formation energy", "method": {"name": "r²SCAN", "program": "dft", "known_error": "On compounds other than oxides and halides in our tests, it missed measured formation enthalpies by 0.06 eV per atom and volumes by 1.6% on average. Its competing phases and elements may have used any of our builds. Put on one zero, their energies agreed within 0.13 meV per atom in nine of ten, but about one magnetic run in fifty ended in another state."}, "notes": ["A learned potential took the relaxation's first steps, and DFT finished it. No distortion of lower symmetry was looked for, except any that an order of spins or orbitals brings, so the crystal may be unstable against one.", "The hull is built from a list of measured and predicted phases of these elements, in the same method. Most of those were relaxed by a learned potential and then loosely by DFT, which in a few left the potential's cell as it was.", "In our tests the cohesive energies of 22 transition metals missed by 0.4 eV per atom on average, and a compound carries its elements' errors in proportion.", "The states at the Fermi level are averaged over about 0.1 eV.", "A label such as Ni1 counts that element's sites, in the structure's order.", "Our list of phases has no other structure of this formula, so none was compared."], "values": {"formation_energy_eV_per_atom": -0.886, "energy_above_hull_meV_per_atom": 23, "cohesive_energy_eV_per_atom": 4.78, "band_gap_eV": 0.0, "states_at_fermi_level_per_eV_per_atom": 0.53, "unenhanced_sommerfeld_coefficient_mJ_per_K2_per_mol_of_atoms": 1.26, "density_g_per_cm3": 7.93, "volume_Å3_per_atom": 16.96, "magnetic_order": "none", "dimensions_of_bonding": 3, "is_polar": false, "nearest_neighbours_Å": {"Ni–As": 2.4, "Ni–Ge": 2.4, "La–Ni": 3.17}, "neighbours": {"La": "8 Ni (4 at 3.17 and 4 at 3.23 Å), 6 As (4 at 3.18 and 2 at 3.22 Å) and 2 Ge at 3.22 Å [1 more As at 3.60 Å]", "Ni1 and Ni2": "4 As at 2.43 Å, 4 Ni at 2.97 Å and 4 La at 3.17 Å [NiAs₄ tetrahedron, angles 105 to 119°]", "Ni3": "2 Ge at 2.40 Å, 3 As (2 at 2.40 and 1 at 2.42 Å) and 4 La at 3.23 Å", "Ge": "4 Ni at 2.40 Å and 4 La at 3.22 Å", "As1": "4 Ni at 2.40 Å and 4 La at 3.22 Å [distorted AsNi₄La₄ triangular dodecahedron]", "As2": "5 Ni (1 at 2.42 and 4 at 2.43 Å) and 4 La at 3.18 Å"}, "lowest_mixture_of_other_formulas": [{"formula": "LaNi2As2", "space_group": "P4/nmm", "share_of_atoms": 0.5, "formation_energy_eV_per_atom": -0.926, "structure_is_from": "the Materials Project"}, {"formula": "LaAs", "space_group": "Fm-3m", "share_of_atoms": 0.2, "formation_energy_eV_per_atom": -1.838, "structure_is_from": "the Materials Project"}, {"formula": "Ni5Ge3", "space_group": "C2/c", "share_of_atoms": 0.2, "formation_energy_eV_per_atom": -0.27, "structure_is_from": "the Materials Project"}, {"formula": "Ni3Ge", "space_group": "Pm-3m", "share_of_atoms": 0.1, "formation_energy_eV_per_atom": -0.244, "structure_is_from": "the Materials Project"}], "energy_above_that_mixture_meV_per_atom": 23}, "structure": {"cell": {"a": 4.198, "c": 9.619}, "sites": [["La", "2g", 0, 0.5, 0.2466], ["Ni", "1a", 0, 0, 0], ["Ni", "1b", 0.5, 0.5, 0], ["Ni", "2g", 0, 0.5, 0.6204], ["Ge", "1c", 0.5, 0.5, 0.5], ["As", "1d", 0, 0, 0.5], ["As", "2g", 0, 0.5, 0.8721]], "relaxed_in": "r²SCAN", "before_relaxation": {"source": "a calculated one from the Alexandria database", "space_group": "P-4m2", "cell": {"a": 4.216, "c": 9.698}, "sites": [["La", "2g", 0, 0.5, 0.246], ["Ni", "1a", 0, 0, 0], ["Ni", "1b", 0.5, 0.5, 0], ["Ni", "2g", 0, 0.5, 0.6217], ["Ge", "1c", 0.5, 0.5, 0.5], ["As", "1d", 0, 0, 0.5], ["As", "2g", 0, 0.5, 0.8711]]}}, "notes_on_the_results": {"notes": ["Through its 6 As, La shares faces with 2 La, edges with 2 La and 9 Ni, and corners with 8 La (La–As–La 125 to 138°) and 10 Ni. Through their 4 As, Ni1 and Ni2 each share edges with 4 La and 4 Ni, and corners with 8 La and 8 Ni (Ni–As–Ni 119 to 120°). Through its 3 As, Ni3 shares edges with 5 La, and corners with 2 La and 10 Ni (Ni–As–Ni 104 to 122°). That count leaves out Ge.", "The formation energy is relative to double hcp La, ferromagnetic fcc Ni, diamond Ge and black As (not its usual form).", "No lower state came from starting with parallel or opposed spins."]}, "run_times": {"relaxation_and_ground_state": ["The learned potential PET-OMat, first guess at the structure, which DFT may not use (10 atoms): 11 s on 4 vCPUs (AMD EPYC).", "r²SCAN single point, 12 runs: from 13 s (10 atoms, 196 k-points, light settings) to 50 s (20 atoms, 98 k-points, spin-polarised, light settings) on 4 vCPUs (AMD EPYC), summing to 6.4 min.", "r²SCAN single point (20 atoms, 108 k-points, spin-polarised, light settings): 26 s on 16 vCPUs (AMD EPYC).", "r²SCAN relaxation (10 atoms, 256 k-points, 5 steps): 14 s on 16 vCPUs (AMD EPYC).", "r²SCAN single point with band energies (10 atoms, 256 k-points, bands at 144 k-points): 17 s on 16 vCPUs (AMD EPYC).", "Together these used 41 vCPU-minutes."]}}